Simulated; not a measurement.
{"step": "cyclo[C(C(CH2)(CH3))CHCHC(CH3)CHCH]* + O* → cyclo[C(C(CH2)2)CHCHC(CH3)CHCH]* + OH*", "face": "Ru(10-15)", "about": "Part of a network of reactions for the thermal atomic layer deposition of Ru on itself. The slab was cut from the crystal at rev-vdW-DF2's lattice (a = 2.711, c = 4.276 Å), and is 7.2 Å thick, with its lowest 50% of atoms held. It has narrow (0001) terraces, between steps of both close-packed sorts. In rev-vdW-DF2's tests of this slab with Cl, CO and an adatom, a finer k-mesh than the energies' moved an energy of adsorption by up to 0.01 eV (0.6%), a wider cell (where the site was the same) by 0.01 eV (0.6%), and more held layers by 0.13 eV (7.0%), where the percentages are of those energies' mean size.", "method": "Plane-wave PAW DFT in our DFT code. rev-vdW-DF2 made the structures and vibrations, from starts that learned potentials proposed, and r²SCAN+rVV10, optB88-vdW and RPBE are single points on those structures. optB88-vdW is close kin to rev-vdW-DF2, so their agreement shows little, and RPBE has no dispersion, so it binds large fragments too weakly. A star marks what is adsorbed. Each fragment is alone in its cell on a clean face, where a film that grows is crowded and rough. Energies are electronic, with no zero-point energy unless they say so. The slab is Ru100, with its lowest 50 atoms held, in a cell of 1.69 nm² by 25 Å, with a dipole correction. Its k-mesh is 2×2 shifted for structures and 2×2 shifted for energies, which are extrapolated from a Gaussian smearing of 0.2 eV. Each energy had a search for lower electronic states. rev-vdW-DF2's also tested for a magnet, and the other methods have spin only where it found one. Wavenumbers are with the slab held still, so by the reduced mass the stretch of a bond to one of its atoms is too low, by up to about half where that atom is much the lighter. Reactants and products are each at their lowest found, and apart, from runs that aren't among those timed here. Atoms count as bonded within 1.22 times the sum of their covalent radii plus 0.1 Å, and hollows of different stacking aren't told apart.", "search": "The learned potential PET-MAD began 18 scans and 40 guesses with the bonds half made, and refined the lowest, which it also tried at 24 other places. Another learned potential climbed from 32 copies of the lowest tops. DFT tried 4 of the lowest paths, and a lower one may exist. Moves between sites and conformers are taken to be faster than the step. One calculator jumped between all these structures, which is the likely cause of any warning on its trajectory's energy.", "known_errors": ["Against 15 barriers of small molecules on Ru, Rh, Ir and NiAl, derived from measurements (three are those of functionals that match molecular beams, one of them RPBE), the mean absolute error was 0.41 eV (46% of the mean size) in rev-vdW-DF2, 0.50 (55%) in r²SCAN+rVV10, 0.35 (39%) in optB88-vdW and 0.16 (18%) in RPBE. On average rev-vdW-DF2 put the 7 from the gas 0.56 eV (77%) too low, the 5 splittings on the surface 0.29 eV (31%) too low and the 3 recombinations 0.28 eV (22%) too high. In rev-vdW-DF2, 29 differences between them of over 0.2 eV (0.87 on average) were 58% off, and 86% had the right sign. So rev-vdW-DF2 missed our pass mark (0.2 eV and 25%, with differences under 50% off and 85% right in sign). RPBE met it. Trends between faces are barely tested. No measured case had a halogen, a precursor or a large ligand, or was on Mo or a silicide.", "A random 162 steps were searched again on PET-MAD alone, about three times as hard and from another seed. In rev-vdW-DF2 its top was over 0.1 eV lower (about 14% of a typical barrier) in 24, and that much higher in 11. Only 10 of the lower ones were converged saddles that lead to the products, and those were at most 0.5 eV lower.", "As a test of the program alone, VASP made r²SCAN+rVV10 single points on the same structures for 1099 steps of smaller fragments without spin. Its barriers differed from our DFT code's by a mean 0.004 eV (0.6% of their mean size), and by at most 0.03."], "outcome": "The top is a saddle that was converged on DFT's forces, with a negative curvature along its mode. DFT relaxations from its two sides gave the structures before and after it. Those could stop at 0.05 eV/Å, so either may be a shelf and no true minimum.", "top_above_the_reactants_eV": {"rev-vdW-DF2": 1.49, "r²SCAN+rVV10": 1.59, "optB88-vdW": 1.52, "RPBE": 1.76, "range": "0.27 eV, 17% of their mean size (0.10 eV without RPBE)"}, "reaction_energy_eV": {"rev-vdW-DF2": 0.03, "r²SCAN+rVV10": -0.04, "optB88-vdW": 0.18, "RPBE": 0.41, "range": "0.45 eV, 273% of their mean size (0.22 eV without RPBE)", "signs": "differ"}, "rates": {"about": "By transition-state theory, at kT/h over the highest in free energy of the top and the two sides, with no tunnelling, diffusion or count of equivalent paths. Where two fragments meet, a constant is per site, and is to be multiplied by both coverages. The adsorbate's atoms vibrate harmonically on a rigid slab, with imaginary modes and those under 50 cm⁻¹ raised to that, which understates the entropy of what is loosely bound.", "°C": [200, 300, 400], "forward": {"rev-vdW-DF2_zero_point_change_to_the_top_eV": -0.18, "rev-vdW-DF2_prefactor_over_the_top_at_300_°C_per_s": "4.1e+12", "log10_rate_constant_per_s": {"rev-vdW-DF2": [-1.4, 1.1, 2.9], "r²SCAN+rVV10": [-2.4, 0.3, 2.1], "optB88-vdW": [-1.6, 0.9, 2.7], "RPBE": [-4.2, -1.2, 0.9], "range": [2.8, 2.3, 2.0], "range_without_RPBE": [1.0, 0.8, 0.8]}}, "backward": {"rev-vdW-DF2_zero_point_change_to_the_top_eV": -0.08, "rev-vdW-DF2_prefactor_over_the_top_at_300_°C_per_s": "4.6e+12", "log10_rate_constant_per_s": {"rev-vdW-DF2": [-2.1, 0.5, 2.3], "r²SCAN+rVV10": [-3.9, -1.0, 1.1], "optB88-vdW": [-0.8, 1.6, 3.2], "RPBE": [-0.9, 1.5, 3.1], "range": [3.1, 2.6, 2.1], "range_without_RPBE": [3.1, 2.6, 2.1]}}}, "in_rev-vdW-DF2": {"apart": {"cyclo[C(C(CH2)(CH3))CHCHC(CH3)CHCH]*": "C to 1 Ru (×8)", "O*": "O to 2 Ru", "cyclo[C(C(CH2)2)CHCHC(CH3)CHCH]*": "C to 2 Ru (×2); C to 1 Ru (×6)", "OH*": "O to 2 Ru"}, "along_the_path": {"before": {"eV_against_the_top_on_the_structures_mesh": -1.48, "parting_C5–H8_Å": 1.1, "forming_H8–O23_Å": 2.79, "bonded": "C to 1 Ru (×8); O to 2 Ru"}, "top": {"eV_against_the_top_on_the_structures_mesh": 0.0, "parting_C5–H8_Å": 1.46, "forming_H8–O23_Å": 1.21, "bonded": "C to 1 Ru (×7); O to 2 Ru"}, "after": {"eV_against_the_top_on_the_structures_mesh": -1.24, "parting_C5–H8_Å": 2.6, "forming_H8–O23_Å": 0.98, "bonded": "C to 1 Ru (×8); O to 2 Ru"}}, "at_the_top": {"bonds_to_the_slab_Å": {"C1–Ru(s)": [2.15], "C9–Ru(s)": [2.22], "C10–Ru(s)": [2.3], "C12–Ru(s)": [2.5], "C14–Ru(s)": [2.16], "C19–Ru(s)": [2.33], "C21–Ru(s)": [2.16], "O23–Ru(s)": [1.98, 2.02]}, "own_bonds_Å": {"C1–C4": 1.45, "C4–C5": 1.43, "C4–C9": 1.48, "C9–C10": 1.48, "C10–C12": 1.42, "C12–C14": 1.45, "C14–C15": 1.51, "C14–C19": 1.44, "C9–C21": 1.45, "C19–C21": 1.44, "H8–O23": 1.21}, "bader_charge_e": -1.18, "bader_charges_e": {"C1": -0.18, "C4": -0.02, "C5": -0.19, "C9": -0.1, "C10": -0.11, "C12": -0.1, "C14": -0.09, "C15": 0.01, "C19": -0.1, "C21": -0.11, "O23": -0.96}, "work_function_eV": {"clean": 4.87, "with_it": 4.36}, "d_band_centre_of_the_bonded_atoms_when_clean_eV": -1.38, "largest_move_of_a_slab_atom_Å": 0.12, "wavenumbers_cm-1": "1531i 55 72 82 155 165 172 222 242 260 286 314 340 345 355 395 437 443 486 512 540 564 575 587 613 647 681 742 745 761 845 851 884 932 940 948 963 994 1017 1058 1067 1122 1154 1206 1221 1241 1281 1308 1312 1333 1345 1372 1403 1419 1420 1433 1444 1454 2873 2926 2970 2972 2976 3034 3045 3050 3058 3067 3083", "structure_Å": "C1 0.00 0.00 1.99; H2 -1.04 -0.16 2.31; H3 0.69 -0.71 2.47; C4 0.47 1.37 1.98; C5 1.83 1.67 2.33; H6 1.97 2.67 2.78; H7 2.30 0.87 2.91; H8 3.05 1.85 1.55; C9 -0.50 2.46 1.71; C10 -0.02 3.83 1.42; H11 1.05 4.03 1.49; C12 -0.91 4.94 1.53; H13 -0.47 5.94 1.60; C14 -2.30 4.78 1.90; C15 -3.03 5.91 2.59; H16 -2.80 6.88 2.12; H17 -4.12 5.75 2.57; H18 -2.73 5.98 3.65; C19 -2.79 3.43 1.99; H20 -3.81 3.27 2.36; C21 -1.91 2.29 1.98; H22 -2.27 1.37 2.45; O23 4.18 2.18 1.28; Ru(s) -0.26 -0.35 -0.12; Ru(s) -1.62 2.00 -0.14; Ru(s) -0.38 4.23 -0.81; Ru(s) -2.97 4.40 -0.12; Ru(s) 5.46 1.19 0.07; Ru(s) 4.13 3.72 0.04"}}, "notes": ["Whatever has over nine atoms other than H is in a wider cell than the rest. Each energy is taken against its own cell's clean slab."], "run_times": ["a search for a fragment's poses with the learned potential PET-MAD (122 atoms): 859 s on 16 vCPUs (AMD EPYC).", "a search for a step's saddles with the learned potential PET-MAD (123 atoms): 1,522 s on 16 vCPUs (AMD EPYC).", "rev-vdW-DF2 search for a saddle and its ends in our DFT code, with the learned potential PET-MAD choosing the steps, 2 runs (123 atoms): 2,006 to 6,928 s each on 16 vCPUs (Intel Xeon).", "rev-vdW-DF2 relaxation of a slab in our DFT code (100 atoms): 60 s on 16 vCPUs (AMD EPYC).", "rev-vdW-DF2 single point on a slab in our DFT code, with a search for lower electronic states, 3 runs (100 to 123 atoms): 44 to 722 s each on 16 vCPUs (AMD EPYC).", "r²SCAN+rVV10 single point on a slab in our DFT code, with a search for lower electronic states, 2 runs (100 to 123 atoms): 226 to 303 s each on 16 vCPUs (AMD EPYC).", "optB88-vdW single point on a slab in our DFT code, with a search for lower electronic states, 2 runs (100 to 123 atoms): 54 to 189 s each on 16 vCPUs (AMD EPYC, Intel Xeon).", "RPBE single point on a slab in our DFT code, with a search for lower electronic states, 2 runs (100 to 123 atoms): 59 to 67 s each on 16 vCPUs (AMD EPYC, Intel Xeon).", "searches for saddles and their ends with a learned potential, and not DFT (123 atoms): 22 s on one shared H100.", "rev-vdW-DF2 force constants of an adsorbate by finite differences in our DFT code, 4 runs (123 atoms): 1,411 to 3,795 s each on 16 vCPUs (AMD EPYC, Intel Xeon)."]}